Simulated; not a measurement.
{"material": "monolayer Bi₂Se₃ on Cd(0001)", "family": "contacts to monolayer semiconductors", "design": {"channel": "Bi2Se3", "contact": "Cd", "face": null}, "system": "monolayer Bi₂Se₃ on Cd(0001)", "channel": "Bi₂Se₃", "contact": "Cd", "contact_structure": "hcp", "contact_face": "(0001)", "method": "One unstrained sheet on a slab of the contact, relaxed in r²SCAN+rVV10 by our DFT code, with 0.1 eV of Gaussian smearing, from a structure that the learned potential PET-MAD had chosen and relaxed. The Fermi level and the electrostatic potential are from r²SCAN+rVV10 single points in our DFT code. The work of separation is from r²SCAN+rVV10 single points on the whole and its two parts, in our DFT code. The free sheet's HSE06 band edges, from our DFT code, with spin–orbit shifts from HSE06 runs with and without the coupling in our DFT code, are placed by the electrostatic potential at the sheet's innermost atoms. The values are the cells' weighted mean. The check against measurements used spin–orbit shifts from r²SCAN+rVV10 in VASP, and wasn't repeated with the shifts that are used here.", "check_against_measurements": {"summary": "Against published spectra of 18 monolayers on clean conductors (such as those of Bruix et al.), hole barriers were 0.20 eV off (root mean square, and 0.64 at worst), and the change from one channel to another 0.13 eV off, while three monolayer transistors' electron barriers (Xing et al. and Liu et al.) were 0.16 to 0.63 eV under the calculated ones. The change from one contact to another is much less sure: in those spectra it was 0.23 eV off, no better than predicting no change (0.20), and in devices, mostly of thicker flakes that were calculated as one sheet, it was 0.34 eV off against 0.42, a gain that rests on one laboratory's series, with only 5 of 14 large calculated changes measured at half their size or more. One more measured contact gave no result, as its relaxation didn't settle. A later comparison, with one spectrum each of MoSSe, WSSe, PtTe₂, phosphorene, arsenene and PbI₂ (such as that of Sakano et al.), was worse: their hole barriers were 0.38 eV off (0.73 for phosphorene), and a change of channel 0.41 eV, against 0.73 for predicting none. Beyond those, only the dichalcogenides of Mo and W, PtSe₂, InSe and GaSe were compared. The other properties, the metallic compounds and most of the other contacts weren't.", "properties": {"electron barrier": {"bar": "missed, with an error of 0.23 eV in a change of contact in spectra, against 0.20 for predicting no change, though it met the bar in devices and, over all the spectra, for a change of channel", "least_change_taken_as_resolved": "0.45 eV"}, "hole barrier": {"bar": "missed, with an error of 0.23 eV in a change of contact in spectra, against 0.20 for predicting no change, though it met the bar in devices and, over all the spectra, for a change of channel", "least_change_taken_as_resolved": "0.45 eV"}}, "failed": {"a barrier's change between two contacts, against spectra": "an error in a change of 0.23 eV, against a bar of 0.40 and 0.20 for predicting no change, though it beat that against devices"}}, "limits": "This is an ideal, clean and static contact to an undoped sheet, unlike a metal that is evaporated straight onto one. The free sheet's edges are moved rigidly, which leaves out the contact's screening of the gap and the mixing of their states. Barriers read from transistors can be far lower. Only pure Fe, Co and Ni have spin, and no charge density wave is looked for, though a contact's free top layer can relax into one. The sheet can shift one thin slab's work function by up to about 0.3 eV.", "caution": "Some of these results are doubtful; see the notes after them.", "definitions": "The electron barrier is the sheet's conduction edge less the Fermi level, and the hole barrier the Fermi level less its valence edge. The spacing is between the two facing planes of atoms. The work of separation parts the two without letting either relax.", "free_sheet": {"structure": "quintuple layer", "lattice_A": [4.129, 4.129], "ionisation_energy_eV": 6.283, "electron_affinity_eV": 5.511}, "values": {"electron_barrier_eV": -0.962, "hole_barrier_eV": 1.734, "work_function_of_slab_underside_eV": 4.035, "vacuum_level_change_on_adding_sheet_eV": 0.541, "rigid_work_of_separation_J_per_m2": 0.475, "spacing_between_outer_planes_A": 3.025}, "cells": [{"contact_thickness": "4 planes", "contact_strains": [0.0282, 0.0282], "area_A2": 103.38, "weight": 0.5, "values": {"electron_barrier_eV": -0.942, "hole_barrier_eV": 1.714, "work_function_of_slab_underside_eV": 4.072, "vacuum_level_change_on_adding_sheet_eV": 0.522, "rigid_work_of_separation_J_per_m2": 0.475, "spacing_between_outer_planes_A": 3.027}, "largest_force_eV_per_A": 0.008, "structure_from_learned_potential": {"cell_A": [[-2.065, 10.729, 0.0], [-8.259, -7.152, 0.0], [0.0, 0.0, 32.406]], "symbols": ["Bi", "Bi", "Se", "Se", "Se", "Bi", "Bi", "Se", "Se", "Se", "Bi", "Bi", "Se", "Se", "Se", "Bi", "Bi", "Se", "Se", "Se", "Bi", "Bi", "Se", "Se", "Se", "Bi", "Bi", "Se", "Se", "Se", "Bi", "Bi", "Se", "Se", "Se", "Cd", "Cd", "Cd", "Cd", "Cd", "Cd", "Cd", "Cd", "Cd", "Cd", "Cd", "Cd", "Cd", "Cd", "Cd", "Cd", "Cd", "Cd", "Cd", "Cd", "Cd", "Cd", "Cd", "Cd", "Cd", "Cd", "Cd", "Cd", "Cd", "Cd", "Cd", "Cd", "Cd", "Cd", "Cd", "Cd", "Cd", "Cd", "Cd", "Cd", "Cd", "Cd", "Cd", "Cd", "Cd", "Cd", "Cd", "Cd", "Cd", "Cd", "Cd", "Cd"], "positions_A": [[-7.898, 5.162, 23.849], [-5.839, 6.357, 19.959], [-7.89, 7.536, 21.871], [-7.906, 5.171, 18.362], [-5.838, 6.352, 25.4], [-9.968, 8.736, 23.857], [-7.885, 9.94, 19.988], [-9.964, 11.134, 21.87], [-9.954, 8.743, 18.418], [-7.904, 9.93, 25.402], [-5.84, 8.737, 23.854], [-3.766, 9.937, 19.963], [-5.814, 11.129, 21.865], [-5.846, 8.741, 18.37], [-3.772, 9.93, 25.406], [-7.907, 12.316, 23.848], [-5.818, 13.517, 19.956], [-7.896, 14.697, 21.867], [-7.893, 12.298, 18.368], [-5.835, 13.509, 25.401], [-1.709, 8.734, 23.856], [0.362, 9.918, 19.96], [-1.707, 11.108, 21.862], [-1.696, 8.733, 18.362], [0.362, 9.927, 25.402], [-3.774, 12.314, 23.856], [-1.697, 13.492, 19.983], [-3.776, 14.697, 21.868], [-3.756, 12.326, 18.36], [-1.702, 13.51, 25.404], [-5.84, 15.885, 23.845], [-3.782, 17.092, 19.979], [-5.841, 18.286, 21.864], [-5.816, 15.902, 18.356], [-3.77, 17.078, 25.403], [-0.004, 0.002, 15.276], [-1.29, 2.766, 15.379], [-3.026, 0.266, 15.293], [-4.781, -2.224, 15.407], [-6.538, -4.68, 15.391], [-2.54, 5.517, 15.37], [-4.295, 3.027, 15.262], [-6.027, 0.53, 15.404], [-7.79, -1.927, 15.449], [-3.815, 8.248, 15.276], [-5.57, 5.771, 15.275], [-7.303, 3.296, 15.279], [-9.035, 0.826, 15.394], [-1.588, -0.734, 12.527], [-2.859, 2.017, 12.527], [-4.606, -0.458, 12.527], [-6.353, -2.934, 12.527], [-8.1, -5.41, 12.527], [-4.13, 4.768, 12.527], [-5.877, 2.292, 12.527], [-7.624, -0.183, 12.527], [-1.112, 4.493, 12.527], [-5.4, 7.519, 12.527], [-7.147, 5.043, 12.527], [-8.894, 2.568, 12.527], [-2.382, 7.244, 12.527], [0.0, 0.0, 9.796], [-1.271, 2.751, 9.796], [-3.018, 0.275, 9.796], [-4.765, -2.201, 9.796], [-6.512, -4.677, 9.796], [-2.541, 5.502, 9.796], [-4.288, 3.026, 9.796], [-6.035, 0.55, 9.796], [-7.782, -1.926, 9.796], [-3.812, 8.253, 9.796], [-5.559, 5.777, 9.796], [-7.306, 3.301, 9.796], [-9.053, 0.825, 9.796], [-1.588, -0.734, 7.0], [-2.859, 2.017, 7.0], [-4.606, -0.458, 7.0], [-6.353, -2.934, 7.0], [-8.1, -5.41, 7.0], [-4.13, 4.768, 7.0], [-5.877, 2.292, 7.0], [-7.624, -0.183, 7.0], [-1.112, 4.493, 7.0], [-5.4, 7.519, 7.0], [-7.147, 5.043, 7.0], [-8.894, 2.568, 7.0], [-2.382, 7.244, 7.0]]}, "structure_after_dft": {"cell_A": [[-2.065, 10.729, 0.0], [-8.259, -7.152, 0.0], [0.0, 0.0, 32.406]], "symbols": ["Bi", "Bi", "Se", "Se", "Se", "Bi", "Bi", "Se", "Se", "Se", "Bi", "Bi", "Se", "Se", "Se", "Bi", "Bi", "Se", "Se", "Se", "Bi", "Bi", "Se", "Se", "Se", "Bi", "Bi", "Se", "Se", "Se", "Bi", "Bi", "Se", "Se", "Se", "Cd", "Cd", "Cd", "Cd", "Cd", "Cd", "Cd", "Cd", "Cd", "Cd", "Cd", "Cd", "Cd", "Cd", "Cd", "Cd", "Cd", "Cd", "Cd", "Cd", "Cd", "Cd", "Cd", "Cd", "Cd", "Cd", "Cd", "Cd", "Cd", "Cd", "Cd", "Cd", "Cd", "Cd", "Cd", "Cd", "Cd", "Cd", "Cd", "Cd", "Cd", "Cd", "Cd", "Cd", "Cd", "Cd", "Cd", "Cd", "Cd", "Cd", "Cd", "Cd"], "positions_A": [[-7.892, 5.161, 23.785], [-5.843, 6.357, 19.9], [-7.891, 7.538, 21.836], [-7.912, 5.17, 18.3], [-5.838, 6.353, 25.338], [-9.962, 8.738, 23.793], [-7.888, 9.938, 19.931], [-9.964, 11.134, 21.834], [-9.96, 8.74, 18.36], [-7.899, 9.932, 25.338], [-5.834, 8.741, 23.794], [-3.766, 9.935, 19.908], [-5.819, 11.126, 21.821], [-5.85, 8.739, 18.308], [-3.769, 9.932, 25.346], [-7.898, 12.319, 23.784], [-5.819, 13.514, 19.896], [-7.897, 14.698, 21.824], [-7.896, 12.294, 18.304], [-5.83, 13.512, 25.338], [-1.705, 8.736, 23.797], [0.359, 9.915, 19.901], [-1.708, 11.112, 21.817], [-1.696, 8.727, 18.297], [0.365, 9.925, 25.34], [-3.766, 12.316, 23.795], [-1.701, 13.492, 19.926], [-3.778, 14.696, 21.831], [-3.759, 12.326, 18.295], [-1.7, 13.508, 25.34], [-5.836, 15.888, 23.781], [-3.784, 17.09, 19.923], [-5.839, 18.284, 21.819], [-5.822, 15.901, 18.293], [-3.77, 17.082, 25.339], [0.002, 0.008, 15.232], [-1.276, 2.765, 15.318], [-3.027, 0.271, 15.239], [-4.775, -2.213, 15.351], [-6.52, -4.67, 15.332], [-2.534, 5.506, 15.301], [-4.289, 3.028, 15.192], [-6.033, 0.542, 15.337], [-7.78, -1.922, 15.391], [-3.809, 8.245, 15.229], [-5.563, 5.775, 15.202], [-7.302, 3.301, 15.204], [-9.037, 0.824, 15.331], [-1.588, -0.734, 12.514], [-2.859, 2.017, 12.514], [-4.606, -0.458, 12.514], [-6.353, -2.934, 12.514], [-8.1, -5.41, 12.514], [-4.13, 4.768, 12.514], [-5.877, 2.292, 12.514], [-7.624, -0.183, 12.514], [-1.112, 4.493, 12.514], [-5.4, 7.519, 12.514], [-7.147, 5.043, 12.514], [-8.894, 2.568, 12.514], [-2.382, 7.244, 12.514], [0.0, 0.0, 9.87], [-1.271, 2.751, 9.87], [-3.018, 0.275, 9.87], [-4.765, -2.201, 9.87], [-6.512, -4.677, 9.87], [-2.541, 5.502, 9.87], [-4.288, 3.026, 9.87], [-6.035, 0.55, 9.87], [-7.782, -1.926, 9.87], [-3.812, 8.253, 9.87], [-5.559, 5.777, 9.87], [-7.306, 3.301, 9.87], [-9.053, 0.825, 9.87], [-1.588, -0.734, 7.151], [-2.859, 2.017, 7.151], [-4.606, -0.458, 7.151], [-6.353, -2.934, 7.151], [-8.1, -5.41, 7.151], [-4.13, 4.768, 7.151], [-5.877, 2.292, 7.151], [-7.624, -0.183, 7.151], [-1.112, 4.493, 7.151], [-5.4, 7.519, 7.151], [-7.147, 5.043, 7.151], [-8.894, 2.568, 7.151], [-2.382, 7.244, 7.151]]}}, {"contact_thickness": "5 planes", "contact_strains": [0.0282, 0.0282], "area_A2": 103.38, "weight": 0.5, "values": {"electron_barrier_eV": -0.982, "hole_barrier_eV": 1.754, "work_function_of_slab_underside_eV": 3.999, "vacuum_level_change_on_adding_sheet_eV": 0.559, "rigid_work_of_separation_J_per_m2": 0.475, "spacing_between_outer_planes_A": 3.023}, "largest_force_eV_per_A": 0.007, "structure_from_learned_potential": {"cell_A": [[-2.065, 10.729, 0.0], [-8.259, -7.152, 0.0], [0.0, 0.0, 35.099]], "symbols": ["Bi", "Bi", "Se", "Se", "Se", "Bi", "Bi", "Se", "Se", "Se", "Bi", "Bi", "Se", "Se", "Se", "Bi", "Bi", "Se", "Se", "Se", "Bi", "Bi", "Se", "Se", "Se", "Bi", "Bi", "Se", "Se", "Se", "Bi", "Bi", "Se", "Se", "Se", "Cd", "Cd", "Cd", "Cd", "Cd", "Cd", "Cd", "Cd", "Cd", "Cd", "Cd", "Cd", "Cd", "Cd", "Cd", "Cd", "Cd", "Cd", "Cd", "Cd", "Cd", "Cd", "Cd", "Cd", "Cd", "Cd", "Cd", "Cd", "Cd", "Cd", "Cd", "Cd", "Cd", "Cd", "Cd", "Cd", "Cd", "Cd", "Cd", "Cd", "Cd", "Cd", "Cd", "Cd", "Cd", "Cd", "Cd", "Cd", "Cd", "Cd", "Cd", "Cd", "Cd", "Cd", "Cd", "Cd", "Cd", "Cd", "Cd", "Cd", "Cd", "Cd", "Cd", "Cd", "Cd"], "positions_A": [[-7.886, 5.165, 26.536], [-5.829, 6.365, 22.655], [-7.877, 7.542, 24.567], [-7.895, 5.176, 21.061], [-5.828, 6.359, 28.086], [-9.957, 8.742, 26.548], [-7.874, 9.946, 22.689], [-9.953, 11.14, 24.567], [-9.942, 8.75, 21.119], [-7.893, 9.94, 28.091], [-5.829, 8.746, 26.546], [-3.753, 9.943, 22.658], [-5.797, 11.137, 24.557], [-5.837, 8.75, 21.068], [-3.761, 9.938, 28.099], [-7.894, 12.323, 26.536], [-5.802, 13.523, 22.65], [-7.882, 14.702, 24.556], [-7.881, 12.301, 21.068], [-5.821, 13.519, 28.087], [-1.701, 8.739, 26.549], [0.373, 9.922, 22.658], [-1.696, 11.11, 24.555], [-1.683, 8.736, 21.059], [0.375, 9.93, 28.089], [-3.76, 12.32, 26.547], [-1.684, 13.498, 22.68], [-3.764, 14.702, 24.562], [-3.739, 12.334, 21.054], [-1.685, 13.515, 28.092], [-5.83, 15.892, 26.531], [-3.772, 17.097, 22.677], [-5.833, 18.296, 24.555], [-5.803, 15.91, 21.053], [-3.761, 17.081, 28.091], [-0.002, 0.005, 17.962], [-1.284, 2.763, 18.09], [-3.028, 0.269, 17.98], [-4.778, -2.216, 18.119], [-6.53, -4.676, 18.101], [-2.54, 5.51, 18.076], [-4.294, 3.027, 17.958], [-6.034, 0.536, 18.114], [-7.788, -1.926, 18.141], [-3.814, 8.247, 17.971], [-5.57, 5.774, 17.968], [-7.304, 3.297, 17.972], [-9.041, 0.824, 18.101], [-1.588, -0.734, 15.22], [-2.859, 2.017, 15.22], [-4.606, -0.458, 15.22], [-6.353, -2.934, 15.22], [-8.1, -5.41, 15.22], [-4.13, 4.768, 15.22], [-5.877, 2.292, 15.22], [-7.624, -0.183, 15.22], [-1.112, 4.493, 15.22], [-5.4, 7.519, 15.22], [-7.147, 5.043, 15.22], [-8.894, 2.568, 15.22], [-2.382, 7.244, 15.22], [0.0, 0.0, 12.499], [-1.271, 2.751, 12.499], [-3.018, 0.275, 12.499], [-4.765, -2.201, 12.499], [-6.512, -4.677, 12.499], [-2.541, 5.502, 12.499], [-4.288, 3.026, 12.499], [-6.035, 0.55, 12.499], [-7.782, -1.926, 12.499], [-3.812, 8.253, 12.499], [-5.559, 5.777, 12.499], [-7.306, 3.301, 12.499], [-9.053, 0.825, 12.499], [-1.588, -0.734, 9.794], [-2.859, 2.017, 9.794], [-4.606, -0.458, 9.794], [-6.353, -2.934, 9.794], [-8.1, -5.41, 9.794], [-4.13, 4.768, 9.794], [-5.877, 2.292, 9.794], [-7.624, -0.183, 9.794], [-1.112, 4.493, 9.794], [-5.4, 7.519, 9.794], [-7.147, 5.043, 9.794], [-8.894, 2.568, 9.794], [-2.382, 7.244, 9.794], [0.0, 0.0, 7.0], [-1.271, 2.751, 7.0], [-3.018, 0.275, 7.0], [-4.765, -2.201, 7.0], [-6.512, -4.677, 7.0], [-2.541, 5.502, 7.0], [-4.288, 3.026, 7.0], [-6.035, 0.55, 7.0], [-7.782, -1.926, 7.0], [-3.812, 8.253, 7.0], [-5.559, 5.777, 7.0], [-7.306, 3.301, 7.0], [-9.053, 0.825, 7.0]]}, "structure_after_dft": {"cell_A": [[-2.065, 10.729, 0.0], [-8.259, -7.152, 0.0], [0.0, 0.0, 35.099]], "symbols": ["Bi", "Bi", "Se", "Se", "Se", "Bi", "Bi", "Se", "Se", "Se", "Bi", "Bi", "Se", "Se", "Se", "Bi", "Bi", "Se", "Se", "Se", "Bi", "Bi", "Se", "Se", "Se", "Bi", "Bi", "Se", "Se", "Se", "Bi", "Bi", "Se", "Se", "Se", "Cd", "Cd", "Cd", "Cd", "Cd", "Cd", "Cd", "Cd", "Cd", "Cd", "Cd", "Cd", "Cd", "Cd", "Cd", "Cd", "Cd", "Cd", "Cd", "Cd", "Cd", "Cd", "Cd", "Cd", "Cd", "Cd", "Cd", "Cd", "Cd", "Cd", "Cd", "Cd", "Cd", "Cd", "Cd", "Cd", "Cd", "Cd", "Cd", "Cd", "Cd", "Cd", "Cd", "Cd", "Cd", "Cd", "Cd", "Cd", "Cd", "Cd", "Cd", "Cd", "Cd", "Cd", "Cd", "Cd", "Cd", "Cd", "Cd", "Cd", "Cd", "Cd", "Cd", "Cd", "Cd"], "positions_A": [[-7.88, 5.168, 26.453], [-5.83, 6.364, 22.568], [-7.878, 7.544, 24.505], [-7.899, 5.176, 20.969], [-5.826, 6.36, 28.006], [-9.95, 8.745, 26.461], [-7.876, 9.944, 22.598], [-9.951, 11.141, 24.503], [-9.948, 8.746, 21.027], [-7.886, 9.938, 28.007], [-5.822, 8.748, 26.462], [-3.754, 9.942, 22.578], [-5.807, 11.132, 24.489], [-5.837, 8.746, 20.977], [-3.757, 9.938, 28.014], [-7.886, 12.326, 26.452], [-5.807, 13.521, 22.564], [-7.884, 14.705, 24.494], [-7.884, 12.302, 20.972], [-5.817, 13.519, 28.006], [-1.692, 8.742, 26.465], [0.372, 9.922, 22.57], [-1.695, 11.118, 24.486], [-1.683, 8.734, 20.968], [0.377, 9.931, 28.008], [-3.754, 12.323, 26.463], [-1.688, 13.499, 22.593], [-3.766, 14.702, 24.501], [-3.747, 12.332, 20.966], [-1.688, 13.514, 28.008], [-5.824, 15.895, 26.45], [-3.771, 17.096, 22.591], [-5.827, 18.29, 24.488], [-5.809, 15.907, 20.962], [-3.758, 17.088, 28.008], [0.0, 0.007, 17.901], [-1.277, 2.764, 17.994], [-3.025, 0.27, 17.908], [-4.773, -2.214, 18.021], [-6.522, -4.672, 18.008], [-2.534, 5.507, 17.981], [-4.289, 3.027, 17.87], [-6.033, 0.541, 18.009], [-7.781, -1.923, 18.047], [-3.808, 8.247, 17.898], [-5.563, 5.775, 17.878], [-7.303, 3.3, 17.88], [-9.039, 0.825, 18.004], [-1.588, -0.734, 15.18], [-2.859, 2.017, 15.18], [-4.606, -0.458, 15.18], [-6.353, -2.934, 15.18], [-8.1, -5.41, 15.18], [-4.13, 4.768, 15.18], [-5.877, 2.292, 15.18], [-7.624, -0.183, 15.18], [-1.112, 4.493, 15.18], [-5.4, 7.519, 15.18], [-7.147, 5.043, 15.18], [-8.894, 2.568, 15.18], [-2.382, 7.244, 15.18], [0.0, 0.0, 12.536], [-1.271, 2.751, 12.536], [-3.018, 0.275, 12.536], [-4.765, -2.201, 12.536], [-6.512, -4.677, 12.536], [-2.541, 5.502, 12.536], [-4.288, 3.026, 12.536], [-6.035, 0.55, 12.536], [-7.782, -1.926, 12.536], [-3.812, 8.253, 12.536], [-5.559, 5.777, 12.536], [-7.306, 3.301, 12.536], [-9.053, 0.825, 12.536], [-1.588, -0.734, 9.912], [-2.859, 2.017, 9.912], [-4.606, -0.458, 9.912], [-6.353, -2.934, 9.912], [-8.1, -5.41, 9.912], [-4.13, 4.768, 9.912], [-5.877, 2.292, 9.912], [-7.624, -0.183, 9.912], [-1.112, 4.493, 9.912], [-5.4, 7.519, 9.912], [-7.147, 5.043, 9.912], [-8.894, 2.568, 9.912], [-2.382, 7.244, 9.912], [0.0, 0.0, 7.192], [-1.271, 2.751, 7.192], [-3.018, 0.275, 7.192], [-4.765, -2.201, 7.192], [-6.512, -4.677, 7.192], [-2.541, 5.502, 7.192], [-4.288, 3.026, 7.192], [-6.035, 0.55, 7.192], [-7.782, -1.926, 7.192], [-3.812, 8.253, 7.192], [-5.559, 5.777, 7.192], [-7.306, 3.301, 7.192], [-9.053, 0.825, 7.192]]}}], "notes_on_the_results": {"notes": ["in the slab's own method the sheet's conduction edge lies at −0.45 eV from the Fermi level, so with 0.1 eV of smearing electrons enter that band and hold the Fermi level there; the electron barrier uses HSE06's edge with its spin–orbit shift, which lies at −0.51 eV from that one", "a negative electron barrier means that there is none, and its size is overstated, by up to 0.51 eV, since in the slab's own method, which has no spin–orbit coupling, that band begins to fill so much later"]}, "run_times": ["starting structure from the learned potential PET-MAD, 2 runs (87 to 100 atoms): 27 to 48 s each on 16 vCPUs (AMD EPYC, Intel Xeon).", "r²SCAN+rVV10 relaxation in our DFT code (87 atoms): 1,828 s on 16 vCPUs (Intel Xeon).", "r²SCAN+rVV10 single point in our DFT code, 2 runs (87 to 100 atoms): 207 to 288 s each on 60 vCPUs (AMD EPYC).", "r²SCAN+rVV10 single points on the whole and its two parts in our DFT code (87 atoms): 1,097 s on 16 vCPUs (Intel Xeon).", "r²SCAN+rVV10 relaxation in our DFT code (100 atoms): 952 s on 60 vCPUs (Intel Xeon).", "r²SCAN+rVV10 single points on the whole and its two parts in our DFT code (100 atoms): 456 s on 60 vCPUs (Intel Xeon).", "HSE06 run on the free sheet of Bi₂Se₃ for its spin–orbit shifts, without the coupling, started from r²SCAN, in our DFT code (5 atoms): 58 s on 16 vCPUs (Intel Xeon).", "HSE06 run on the free sheet of Bi₂Se₃ for its spin–orbit shifts, with the coupling, started from r²SCAN, in our DFT code (5 atoms): 725 s on 16 vCPUs (Intel Xeon)."]}